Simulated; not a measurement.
{"material": "amorphous SiO₂/largely crystalline HfO₂ with an oxide layer of 50% La and 50% Ta", "family": "dipole layers between amorphous silica and largely crystalline hafnia", "design": {"dopant": "La", "codopant": "Ta", "share": 50}, "added_cations_1e14_per_cm2": {"La": 3.63, "Ta": 3.63}, "method": "Learned potentials made this structure. NEP89 quenched the two films, and PET-MAD relaxed them, and then, with every mass set to 25 u, melted the middle of the stack at 5000 K, held it at 3200 K for 4.5 ps, cooled it to 1400 K in 9 ps and then to 100 K, and relaxed it. r²SCAN at 500 eV (PAW, Γ point, dipole correction) then relaxed it for up to 12 steps, towards 0.12 eV/Å. Atoms tagged 0 stayed where the potentials put them, and those tagged 2 moved as one body. The undoped stacks' and crystalline oxides' values were calculated beforehand in the DFT code, with the same PAW files. A threshold shift is the vacuum step of a blank, which is the same stack with a layer of HfO₂, less this stack's.", "check_against_measurements": "This method missed its check: for six elements, differences between mean shifts were 0.32 V off, where 0.25 was allowed and predicting no change gives 0.44. That supports a large change's direction, and not its size. The other quantities are unchecked.", "limits": "There is no silicon channel, gate metal or fixed charge, and the layer was put at the interface by hand. The potentials have no explicit long-range electrostatics. PET-MAD's energies favour large dipoles more than r²SCAN's do, so it probably exaggerates differences between layers. The slab's free faces can set its gap. The melt's height is fixed by an assumed volume for each oxide, which the added thickness mostly repeats.", "note": "This is one small glass. Its step scatters from glass to glass by 0.6 to 1.2 V, depending on the layer, so only the mean of many is a prediction. A state's shares are as the DFT code divides it among the atoms, and another division would give other shares.", "zero_of_the_shifts": "The blank only adds HfO₂ to HfO₂, which should shift nothing, yet its vacuum step lies 0.26 ± 0.05 V from that of the stack with no layer, for an unknown cause. So the zero of these shifts is unsure by about that much, and those from the blank were mostly more negative than the measured ones.", "threshold_shift_of_all_cells_V": {"mean": -0.384, "standard_error": 0.066, "cells": 128, "mean_from_the_stack_with_no_layer": -0.119}, "r2SCAN": {"vacuum_step_hafnia_less_silica_eV": -1.704, "slab_gap_eV": 3.475, "highest_filled_state_shares": {"Si": 0.04, "O": 0.95, "Hf": 0.0, "Ta": 0.0, "La": 0.02}, "lowest_empty_state_shares": {"Si": 0.0, "O": 0.35, "Hf": 0.09, "Ta": 0.54, "La": 0.02}, "threshold_shift_V": -0.129, "largest_force_left_eV_per_angstrom": 0.093, "dopants": {"La": {"effective_coordination_number": 5.69, "oxygen_bond_angstrom": 2.445, "share_of_its_oxygens_on_Si": 0.6, "share_of_its_oxygens_on_Hf": 0.25}, "Ta": {"effective_coordination_number": 5.11, "oxygen_bond_angstrom": 1.941, "share_of_its_oxygens_on_Si": 0.15, "share_of_its_oxygens_on_Hf": 0.7}}, "Si_O_Si_bridges": 42, "oxygens_on_one_Si": 12, "O_O_bonds": 0}, "structure_from_the_learned_potentials": {"cell_angstrom": [10.5, 10.5, 30.0], "elements": "Si O O O O Si O Si O O O O O O O O Si O O O O Si Si O Si Si Si Si O O O O O O O O O Si O O O Si Si O O O Si O Si Si Si Si O O Si O O O O O O O Si Si O O Si Si O Si O O Hf O O O Hf O O Hf O Hf Hf Hf O O O Hf Hf Hf O O O O O O O O O O O Hf O Hf Hf O O O Hf Hf O Hf O Hf O O O O O Hf Hf O O O O O Hf O O O O Hf Hf O Hf O O O O O O O Hf Hf O Ta O O O O O Ta O O La La O O O O O O La O Ta Ta O La", "tags": "111110011001101000000000011101110111111111001001100110110110101100000001212111111121211212121212122122221121111111212222212221112212211122221222111111111111111111111111", "positions_angstrom": [[2.658, 10.313, 11.354], [7.415, 4.347, 11.834], [2.817, 1.054, 12.484], [3.791, 5.414, 11.374], [4.057, 10.461, 10.565], [8.188, 0.898, 6.974], [1.486, 5.811, 5.325], [5.391, 3.386, 14.801], [3.334, 0.784, 18.89], [5.612, 6.841, 7.322], [10.018, 4.666, 8.584], [8.516, 6.58, 10.952], [9.064, 6.139, 20.74], [2.063, 1.444, 7.945], [8.552, 9.285, 10.696], [3.98, 1.221, 5.996], [5.26, 0.381, 6.567], [0.76, 6.857, 7.64], [5.217, 0.581, 8.168], [10.128, 4.132, 6.078], [8.543, 2.496, 7.301], [6.962, 6.324, 8.12], [1.515, 7.2, 6.234], [6.756, 0.891, 6.162], [4.861, 9.972, 9.276], [2.212, 5.081, 11.336], [8.921, 4.288, 12.433], [8.371, 10.235, 12.108], [9.312, 0.175, 6.0], [1.414, 2.986, 13.92], [6.03, 6.423, 12.049], [2.164, 3.44, 11.415], [3.102, 7.544, 6.448], [8.515, 1.231, 11.418], [4.724, 4.475, 13.688], [2.297, 9.025, 12.219], [6.228, 9.396, 9.872], [10.427, 3.111, 14.643], [1.56, 10.416, 10.158], [10.334, 1.668, 9.449], [6.541, 5.591, 9.518], [4.664, 5.851, 12.684], [1.259, 4.335, 6.038], [4.125, 8.691, 8.583], [1.532, 5.673, 9.957], [7.865, 5.227, 7.255], [2.407, 1.551, 6.315], [6.997, 10.392, 12.996], [6.354, 0.377, 14.433], [0.943, 5.465, 8.461], [9.067, 4.085, 7.333], [7.707, 9.165, 9.301], [6.714, 4.016, 15.413], [0.387, 9.993, 7.864], [9.835, 2.024, 10.958], [9.15, 3.2, 13.668], [1.448, 0.438, 5.619], [9.766, 3.634, 11.19], [3.823, 6.903, 13.567], [7.754, 7.709, 8.553], [1.461, 5.749, 12.589], [8.077, 10.421, 8.319], [7.141, 5.782, 11.034], [1.769, 2.294, 12.468], [0.643, 8.482, 5.682], [5.111, 9.277, 6.243], [0.287, 9.986, 6.241], [4.492, 8.036, 7.126], [2.027, 2.975, 5.581], [0.948, 0.635, 8.865], [1.867, 4.512, 7.542], [0.435, 1.52, 12.029], [8.485, 9.724, 23.136], [3.692, 8.198, 19.119], [4.604, 9.717, 24.623], [6.312, 9.268, 17.495], [9.955, 0.87, 20.427], [5.247, 9.745, 14.936], [6.133, 2.574, 20.904], [2.601, 6.417, 19.129], [9.043, 8.134, 18.771], [5.058, 8.318, 20.615], [0.65, 0.963, 24.233], [10.483, 7.881, 16.799], [7.37, 0.975, 22.853], [0.804, 0.652, 18.751], [7.477, 0.479, 15.61], [5.901, 0.97, 24.247], [7.738, 6.372, 18.896], [3.242, 6.208, 23.142], [1.48, 8.644, 18.022], [1.795, 9.71, 24.661], [5.959, 10.02, 20.411], [4.604, 6.212, 24.624], [3.774, 6.092, 20.862], [1.796, 6.208, 24.661], [9.495, 5.979, 17.384], [7.049, 6.224, 24.675], [1.799, 2.709, 24.66], [1.272, 7.265, 20.239], [4.654, 4.468, 22.659], [0.652, 7.961, 24.238], [4.65, 0.965, 22.661], [0.651, 4.46, 24.237], [3.7, 2.736, 17.783], [1.547, 2.916, 17.405], [4.607, 2.72, 24.616], [9.365, 3.749, 18.699], [7.38, 2.657, 19.317], [9.967, 8.066, 20.564], [1.106, 4.836, 19.386], [4.74, 1.071, 20.49], [3.596, 2.817, 20.964], [10.214, 4.08, 20.641], [9.897, 0.975, 22.65], [6.747, 4.582, 19.367], [9.901, 7.969, 22.654], [4.654, 7.96, 22.664], [9.854, 9.724, 24.608], [5.901, 4.47, 24.249], [8.487, 6.224, 23.142], [1.629, 5.96, 17.26], [7.372, 7.972, 22.857], [7.05, 2.721, 24.669], [7.047, 9.721, 24.666], [3.43, 9.825, 21.033], [4.887, 4.304, 20.535], [6.401, 7.265, 14.711], [2.123, 0.96, 22.845], [9.855, 6.218, 24.615], [8.671, 2.653, 20.953], [8.485, 2.724, 23.138], [3.24, 9.711, 23.144], [8.824, 9.735, 21.072], [8.113, 9.968, 17.161], [6.56, 6.584, 17.284], [9.899, 4.472, 22.653], [2.128, 7.959, 22.852], [7.372, 4.477, 22.858], [2.124, 4.46, 22.847], [0.688, 2.445, 20.784], [9.858, 2.72, 24.61], [5.903, 7.968, 24.251], [3.24, 2.712, 23.139], [9.511, 9.512, 12.963], [2.226, 9.733, 19.382], [3.841, 7.595, 16.158], [8.613, 8.212, 16.15], [5.469, 2.131, 18.569], [6.483, 7.11, 20.16], [2.381, 0.487, 16.081], [0.324, 4.534, 17.628], [10.174, 1.918, 15.674], [8.489, 0.968, 18.744], [10.254, 7.565, 12.034], [2.381, 5.674, 14.869], [3.791, 4.493, 18.744], [10.212, 9.988, 16.674], [5.613, 1.849, 14.253], [0.815, 9.762, 20.688], [1.006, 7.632, 15.101], [4.182, 3.292, 15.965], [8.032, 5.842, 15.249], [9.309, 5.653, 13.214], [0.845, 0.994, 16.864], [5.657, 7.974, 16.221], [0.11, 4.434, 15.592], [2.968, 9.16, 14.458]]}, "structure_after_r2SCAN": {"cell_angstrom": [10.5, 10.5, 30.0], "elements": "Si O O O O Si O Si O O O O O O O O Si O O O O Si Si O Si Si Si Si O O O O O O O O O Si O O O Si Si O O O Si O Si Si Si Si O O Si O O O O O O O Si Si O O Si Si O Si O O Hf O O O Hf O O Hf O Hf Hf Hf O O O Hf Hf Hf O O O O O O O O O O O Hf O Hf Hf O O O Hf Hf O Hf O Hf O O O O O Hf Hf O O O O O Hf O O O O Hf Hf O Hf O O O O O O O Hf Hf O Ta O O O O O Ta O O La La O O O O O O La O Ta Ta O La", "tags": "111110011001101000000000011101110111111111001001100110110110101100000001212111111121211212121212122122221121111111212222212221112212211122221222111111111111111111111111", "positions_angstrom": [[2.667, 10.294, 11.323], [7.496, 4.401, 11.847], [2.843, 1.012, 12.463], [3.894, 5.438, 11.251], [4.057, 10.486, 10.544], [8.188, 0.898, 6.974], [1.486, 5.811, 5.325], [5.53, 3.403, 14.649], [3.601, 0.8, 18.68], [5.612, 6.841, 7.322], [10.018, 4.666, 8.584], [8.652, 6.546, 10.87], [9.325, 6.194, 20.589], [2.063, 1.444, 7.945], [8.584, 9.275, 10.662], [3.98, 1.221, 5.996], [5.26, 0.381, 6.567], [0.76, 6.857, 7.64], [5.217, 0.581, 8.168], [10.128, 4.132, 6.078], [8.543, 2.496, 7.301], [6.962, 6.324, 8.12], [1.515, 7.2, 6.234], [6.756, 0.891, 6.162], [4.861, 9.972, 9.276], [2.322, 5.064, 11.265], [9.028, 4.345, 12.37], [8.462, 10.232, 12.054], [9.312, 0.175, 6.0], [1.551, 3.006, 13.837], [6.132, 6.503, 11.946], [2.294, 3.419, 11.319], [3.102, 7.544, 6.448], [8.577, 1.238, 11.388], [4.852, 4.478, 13.531], [2.336, 8.978, 12.152], [6.229, 9.393, 9.872], [10.564, 3.144, 14.549], [1.553, 10.405, 10.152], [10.345, 1.684, 9.412], [6.592, 5.565, 9.508], [4.785, 5.874, 12.551], [1.259, 4.335, 6.038], [4.125, 8.691, 8.583], [1.571, 5.681, 9.938], [7.865, 5.227, 7.255], [2.407, 1.551, 6.315], [7.094, 10.358, 12.943], [6.488, 0.39, 14.369], [0.943, 5.465, 8.461], [9.067, 4.085, 7.333], [7.706, 9.165, 9.292], [6.848, 4.036, 15.261], [0.387, 9.993, 7.864], [9.873, 2.057, 10.922], [9.284, 3.251, 13.593], [1.448, 0.438, 5.619], [9.818, 3.668, 11.113], [3.959, 6.916, 13.457], [7.754, 7.709, 8.553], [1.598, 5.694, 12.546], [8.077, 10.421, 8.319], [7.252, 5.805, 10.986], [1.863, 2.3, 12.387], [0.643, 8.482, 5.682], [5.111, 9.277, 6.243], [0.287, 9.986, 6.241], [4.492, 8.036, 7.126], [2.027, 2.975, 5.581], [0.948, 0.635, 8.865], [1.867, 4.512, 7.542], [0.496, 1.577, 11.976], [8.768, 9.77, 22.952], [3.969, 8.246, 18.936], [4.887, 9.764, 24.438], [6.554, 9.261, 17.411], [10.222, 0.914, 20.244], [5.407, 9.751, 14.907], [6.399, 2.602, 20.731], [2.863, 6.472, 18.928], [9.296, 8.192, 18.617], [5.323, 8.366, 20.43], [0.933, 1.009, 24.049], [10.711, 7.905, 16.648], [7.653, 1.022, 22.669], [1.072, 0.689, 18.589], [7.634, 0.515, 15.518], [6.185, 1.016, 24.063], [8.001, 6.414, 18.76], [3.525, 6.255, 22.958], [1.751, 8.673, 17.837], [2.078, 9.757, 24.477], [6.222, 10.069, 20.246], [4.887, 6.258, 24.44], [4.037, 6.142, 20.677], [2.08, 6.254, 24.477], [9.717, 6.027, 17.274], [7.332, 6.27, 24.491], [2.082, 2.755, 24.476], [1.552, 7.332, 20.045], [4.937, 4.514, 22.475], [0.935, 8.007, 24.054], [4.933, 1.012, 22.477], [0.934, 4.507, 24.053], [3.907, 2.77, 17.633], [1.76, 2.953, 17.255], [4.89, 2.766, 24.432], [9.593, 3.783, 18.537], [7.637, 2.7, 19.145], [10.243, 8.114, 20.387], [1.35, 4.893, 19.233], [5.007, 1.114, 20.301], [3.865, 2.854, 20.78], [10.476, 4.116, 20.472], [10.18, 1.021, 22.465], [7.006, 4.628, 19.227], [10.185, 8.015, 22.47], [4.938, 8.006, 22.48], [10.138, 9.77, 24.423], [6.184, 4.517, 24.065], [8.77, 6.27, 22.958], [1.836, 5.999, 17.099], [7.655, 8.018, 22.672], [7.333, 2.768, 24.485], [7.33, 9.768, 24.482], [3.69, 9.871, 20.848], [5.148, 4.353, 20.341], [6.571, 7.269, 14.614], [2.406, 1.007, 22.661], [10.139, 6.265, 24.431], [8.933, 2.695, 20.778], [8.768, 2.771, 22.954], [3.523, 9.758, 22.96], [9.101, 9.786, 20.893], [8.332, 9.98, 17.032], [6.782, 6.597, 17.177], [10.182, 4.518, 22.469], [2.411, 8.005, 22.668], [7.655, 4.524, 22.674], [2.407, 4.506, 22.663], [0.951, 2.491, 20.604], [10.141, 2.766, 24.425], [6.186, 8.014, 24.067], [3.523, 2.758, 22.955], [9.638, 9.536, 12.882], [2.489, 9.761, 19.201], [4.054, 7.532, 16.09], [8.831, 8.232, 16.008], [5.698, 2.224, 18.405], [6.757, 7.16, 20.026], [2.544, 0.533, 15.858], [0.55, 4.573, 17.487], [10.304, 1.956, 15.588], [8.754, 1.007, 18.57], [10.404, 7.584, 11.976], [2.594, 5.607, 14.763], [4.029, 4.54, 18.567], [10.437, 9.998, 16.55], [5.737, 1.851, 14.147], [1.082, 9.804, 20.514], [1.223, 7.644, 14.956], [4.315, 3.352, 15.804], [8.203, 5.852, 15.18], [9.455, 5.699, 13.148], [1.04, 1.024, 16.7], [5.849, 7.988, 16.126], [0.268, 4.474, 15.476], [3.127, 9.117, 14.358]]}, "run_times": ["melt and quench of 2 cells with the learned potential PET-MAD, 64 runs (168 atoms): 2,310 to 6,753 s each on 4 vCPUs (AMD EPYC, Intel Xeon).", "r²SCAN relaxation, 128 runs (168 atoms): 128 to 709 s each on 16 vCPUs (AMD EPYC, Intel Xeon).", "HSE06 single point, 4 runs (168 atoms): 451 to 754 s each on 16 vCPUs (AMD EPYC)."]}